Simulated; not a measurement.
{"formula": "Ta2NbFe8Al", "space_group": "P3m1", "property": "magnetic ground state among collinear orders", "method": {"name": "r²SCAN", "program": "dft", "known_error": "On metals of V to Ni other than oxides and halides in our tests, it told rightly whether a magnet has a net moment or is an antiferromagnet in 82 of 96, made strong magnets' net moments 14% too large on average, and gave moments to 13 of 22 that have no magnetic order. Its competing phases and elements may have used any of our builds. Put on one zero, their energies agreed within 0.13 meV per atom in nine of ten, but about one magnetic run in fifty ended in another state."}, "notes": ["The moments are spins alone, and a site's is that within a sphere whose radius is about 0.4 of its atom's shortest bond.", "A label such as Ta1 counts that element's sites, in the structure's order.", "The values with spin–orbit coupling rest on a further run, with no atom moved and the spins started along c. All the others leave it out.", "The polarisation is averaged over about 0.1 eV.", "Moments that are too large can reverse the polarisation's sign, as they do in iron.", "r²SCAN puts the magnetic metals Cr, Fe and Co too low in energy beside many of their compounds, so one that has been made can seem unstable, most of all where that element is among its competing phases.", "In our tests r²SCAN made most magnetic metals' net moments too large, a few by over half. A weak moment can be several times too large, and even a large one may not be real."], "caution": "Some of these results are doubtful; see the notes after them.", "values": {"magnetic_order": "ferrimagnetic", "kind_of_order_is_decided_in_this_method": false, "net_moment_μB_per_formula_unit": 15.91, "magnetisation_T": 1.17, "site_moments_μB": {"Ta1": -0.62, "Ta2": -0.49, "Nb": -0.37, "Fe1": 2.41, "Fe2": 2.5, "Fe3": 2.36, "Fe4": 2.37, "Al": -0.1}, "spin_polarisation_at_fermi_level_percent": 25, "with_spin_orbit": {"sizes_of_spin_moments_μB": {"Ta": {"from": 0.48, "to": 0.61}, "Nb": 0.37, "Fe": {"from": 2.36, "to": 2.5}}, "net_spin_moment_μB_per_formula_unit": 15.93}, "without_it_on_the_same_k_points": {"sizes_of_spin_moments_μB": {"Ta": {"from": 0.49, "to": 0.62}, "Nb": 0.37, "Fe": {"from": 2.36, "to": 2.5}}, "net_spin_moment_μB_per_formula_unit": 15.93}, "list_of_orders": [{"order": "parallel spins on Fe1, Fe2, Fe3 and Fe4 with Ta1 opposed", "energy_meV_per_magnetic_atom": 0}, {"order": "spins opposed in none of the Fe1–Fe4 pairs at 2.41 Å, none of the Fe1–Fe3 pairs at 2.42 Å, all of the Fe2–Fe3 pairs at 2.43 Å and none of the Fe2–Fe4 pairs at 2.43 Å", "energy_meV_per_magnetic_atom": 5.7}, {"order": "spins opposed in all of the Fe1–Fe4 pairs at 2.41 Å, none of the Fe1–Fe3 pairs at 2.42 Å, all of the Fe2–Fe3 pairs at 2.43 Å and none of the Fe2–Fe4 pairs at 2.43 Å", "energy_meV_per_magnetic_atom": 27}]}, "structure": {"cell": {"a": 4.833, "c": 7.856}, "sites": [["Ta", "1a", 0, 0, 0], ["Ta", "1b", "1/3", "2/3", 0.4918], ["Nb", "1a", 0, 0, 0.6168], ["Fe", "1c", "2/3", "1/3", 0.0579], ["Fe", "1c", "2/3", "1/3", 0.5586], ["Fe", "3d", 0.4969, 0.5031, 0.8087], ["Fe", "3d", 0.8349, 0.1651, 0.3061], ["Al", "1b", "1/3", "2/3", 0.1169]], "relaxed_in": "r²SCAN", "starting_structure": "a calculated one, made by putting other elements into a structure from the Materials Project or the Crystallography Open Database and relaxing it with the learned potential PET-OMat"}, "ground_state": {"method": "r²SCAN", "program": "dft", "energy_above_hull_meV_per_atom": 41}, "notes_on_the_results": {"notes": ["By their coarse meshes of k-points, the list's energies can be several meV off.", "The magnetic order is undecided, since the lowest states are too close to rank with confidence. One of them has opposed spins and no net moment, and the values are for another.", "This is the lowest state found from 26 collinear starts. The list's distances and energies, per Fe, are from rougher runs with fewer k-points, on the structure relaxed from parallel spins. With the two compared states relaxed and with the full k-points, the best other state whose large spins aren't parallel lies 3.2 meV per Fe higher. The list leaves out further states, from +33 up."]}}